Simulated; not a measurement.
{"formula": "Zr2N2Se", "space_group": "P6_3/mmc", "property": "electronic permittivity and Born charges", "method": {"name": "HSE06 perturbation theory, with the ions held, on the structure from r²SCAN", "program": "dft", "known_error": "In our tests of HSE06 on 19 crystals without moments, the electronic permittivity was typically 2% from the measured one, and at worst 35% too low."}, "notes": ["The indices and the reflectance, at normal incidence, hold well below the gap and above the vibrations, and the polarisability is by Clausius and Mossotti's relation. A single permittivity is a mean over directions, and the single index and the reflectance follow from the mean electronic permittivity. The principal indices are listed lowest first, and the birefringence is their spread.", "Tensors have x along a and y in the plane of a and b, and a Born tensor is that of the atom at its site's listed position, with a row for each direction of the field.", "The structure's stability wasn't tested in HSE06."], "caution": "Some of these results are doubtful; see the notes after them.", "values": {"electronic_permittivity": 8.69, "refractive_index": 2.95, "principal_refractive_indices": [2.916, 2.916, 3.013], "birefringence": 0.097, "reflectance_below_the_gap": 0.244, "electronic_polarisability_Å3_per_formula_unit": 13.2, "electronic_permittivity_tensor": [[8.5, 0, 0], [0, 8.5, 0], [0, 0, 9.08]], "born_charges_e": [{"site": "Zr", "mean": 5.1, "tensor": [[4.99, 0, 0], [0, 4.99, 0], [0, 0, 5.33]]}, {"site": "N", "mean": -3.91, "tensor": [[-4.04, 0, 0], [0, -4.04, 0], [0, 0, -3.64]]}, {"site": "Se", "mean": -2.39, "tensor": [[-1.9, 0, 0], [0, -1.9, 0], [0, 0, -3.38]]}]}, "structure": {"cell": {"a": 3.653, "c": 13.259}, "sites": [["Zr", "4f", "1/3", "2/3", 0.0982], ["N", "4f", "1/3", "2/3", 0.5658], ["Se", "2b", 0, 0, 0.25]], "relaxed_in": "r²SCAN", "starting_structure": "a calculated one from the Materials Project"}, "ground_state": {"method": "r²SCAN", "program": "dft", "energy_above_hull_meV_per_atom": 0, "magnetic_order": "none"}, "notes_on_the_results": {"notes": ["Where the gap without exact exchange is narrow or closed, as it is here, HSE06's electronic permittivity can be far off.", "The remaining notes are on the crystal's structure and ground state.", "Learned potentials relaxed some other structures of this formula and put them higher, and DFT didn't calculate them, so one may still be lower.", "At its size, the gap in r²SCAN is typically 20 to 40% too narrow, by our tests, and can be under half the real one."]}, "run_times": {"this_property": ["HSE06 single point (10 atoms, 50 k-points): 10 s on 16 vCPUs (AMD EPYC).", "HSE06 DFPT permittivity and Born charges with their ground state (10 atoms, 50 k-points, 72-point k-mesh for the field's response in a reduced basis, 16-point k-mesh for the exact exchange in that response): 10 min on 16 vCPUs (AMD EPYC).", "Together these used 2.8 vCPU-hours."]}}